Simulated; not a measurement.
{"formula": "Li2SrSnO4", "space_group": "I-42m", "property": "Mössbauer parameters", "of": {"nucleus": "119Sn"}, "method": {"name": "r²SCAN", "program": "dft", "known_error": "In our tests its isomer shifts missed 27 measured ones by 0.12 mm/s on average, and its splittings were typically a quarter off, and too large for tin(II)."}, "notes": ["The parameters are for atoms at rest. Velocities are for the γ ray of 23.87 keV. The splitting has the sign of eQVzz, for the excited level's tabulated quadrupole moment Q of −132 mb (Stone, IAEA, INDC(NDS)-0833, 2021).", "The isomer shift is against CaSnO₃ or SnO₂, from the density at the nucleus by a straight line that is fitted to the measured shifts of 27 sites. How well it ranks similar crystals hasn't been tested.", "Spin–orbit coupling is left out, which can move the gradients at and beside Sn. In our tests it moved some heavy elements' by next to nothing, and Bi's in Bi₂Se₃ by over half.", "The remaining notes are on the crystal's structure and ground state.", "The gap in r²SCAN is typically 20 to 30% too narrow, by our tests."], "structure": {"cell": {"a": 5.419, "c": 6.913}, "sites": [["Li", "4d", 0, 0.5, 0.25], ["Sr", "2a", 0, 0, 0], ["Sn", "2b", 0, 0, 0.5], ["O", "8i", 0.2095, 0.2095, 0.336]], "relaxed_in": "r²SCAN", "starting_structure": "a calculated one, made by putting other elements into a structure from the Materials Project or the Crystallography Open Database and relaxing it with the learned potential PET-OMat"}, "values": {"sites": {"Sn": {"isomer_shift_mm_per_s": 0.59, "quadrupole_splitting_mm_per_s": 0.02, "Vzz_1e21_V_per_m2": -0.26, "asymmetry": 0, "Vzz_axis": "along c"}}}, "ground_state": {"method": "r²SCAN", "program": "dft", "energy_above_hull_meV_per_atom": 48, "magnetic_order": "none"}, "notes_on_the_results": {"notes": ["By Löwdin's projections, Sn's valence shell holds 0.84 s and 1.55 p electrons, of which the p orbital along the axis of Vzz holds 0.52 electrons, and the two across it 0.51 each on average. These counts move charge from anions to cations, so they compare only between sites with like neighbours, and to about 0.03 electron. In our tests an imbalance of under 0.2 electron followed the gradient poorly. In a few test crystals an s electron was worth about +3.6 mm/s of shift, and a p electron −0.4."]}, "run_times": {"this_property": ["r²SCAN single point with electric field gradients (8 atoms, 7×7×7 k-mesh): 11 s on 4 vCPUs (Intel Xeon).", "r²SCAN single point (8 atoms, 7×7×7 k-mesh): 11 s on 4 vCPUs (Intel Xeon).", "Together these used 88 vCPU-seconds."]}}